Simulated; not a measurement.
{"formula": "BaLa2MnS5", "space_group": "I4/mcm", "property": "magnetocrystalline anisotropy and orbital moments", "method": {"name": "r²SCAN with spin–orbit coupling, in the projected form, by second variation", "program": "dft", "known_error": "On insulators with first-row d³ or high-spin d⁵ ions in our tests, it missed the measured anisotropy by up to 0.35 meV per magnetic atom. On eight of those in the DFT code, second variation missed by up to 0.13 meV, which was half of that crystal's measured value, and gave the wrong sign for one with a tiny anisotropy. r²SCAN has no unique form for spins that can tilt. On 60 random magnets with small cells, in the DFT code but with older PAW data and coarser k-meshes, the spin–orbit part in its multicollinear form, which we trust less, differed from the projected form's by a median of 21%, and had the other sign for 6. In the projected form, second variation came within 10% of self-consistent runs for 56 of the 58 of those that had both."}, "notes": ["The anisotropy is for 0 K, and includes the dipolar energy. We haven't tested the orbital moments against measurements.", "An element's sites are numbered as they come in the structure.", "The remaining notes are on the crystal's structure and ground state.", "r²SCAN can choose the wrong magnetic order, or give one to a crystal that really has none."], "caution": "Some of these results are doubtful; see the notes after them.", "values": {"anisotropy_constant_MJ_per_m3": 0.065, "anisotropy_energy_meV_per_magnetic_atom": 0.09, "easy_axis": "c", "direction_is_clear_of_the_known_error": false, "orbital_moments_μB": {"spins along c": {"Mn": 0.006}, "spins along a": {"Mn": 0.007}}}, "structure": {"cell": {"a": 8.023, "c": 13.817}, "sites": [["Ba", "4a", 0, 0, 0.25], ["La", "8h", 0.1627, 0.6627, 0], ["Mn", "4b", 0, 0.5, 0.25], ["S", "4c", 0, 0, 0], ["S", "16l", 0.1514, 0.6514, 0.3646]], "relaxed_in": "r²SCAN", "starting_structure": "a measured one from the Crystallography Open Database"}, "measured": ["The measured direction of the moments is along c, at 7 K, by neutron diffraction, on a powder (Wakeshima et al., Journal of Materials Chemistry, 2000).", "A measured direction is that of the real order, which may not be the calculated one, and can change with temperature."], "ground_state": {"method": "r²SCAN", "program": "dft", "energy_above_hull_meV_per_atom": 0, "magnetic_order": "antiferromagnetic"}, "notes_on_the_results": {"notes": ["In the calculated order, spins are opposed in all of the Mn–Mn pairs at 5.67 Å and in all at 6.91 Å. The real crystal's pattern can be another.", "Spin–orbit coupling is added to the collinear state by second variation. In r²SCAN the spin moments within atomic spheres are Mn ±4.00, S2 ±0.03 μB. Without spin–orbit coupling, and on a rough k-mesh, the gap is about 1.7 eV.", "The easy axis comes out as c. Spins at right angles to it, along a, cost 0.090 meV per magnetic atom more, so K = 0.065 MJ/m³, to within about 0.010 from the k-points and their smearing. In our tests on insulators semilocal functionals have missed by as much as this K, so which direction is easiest is in some doubt.", "In meV per magnetic atom, the energy along a less that along c is made of +0.081 from spin–orbit coupling in second variation and +0.009 from the dipolar fields between the atoms (without a sample's shape). Half the change in each element's spin–orbit energy is Ba +0.001, La +0.045, Mn +0.046, S −0.011. That splits what two elements cause together equally between them, and would add up to the first part if second order were exact.", "Orbital moments are means over a site's atoms, projected on orthogonalised (Löwdin) atomic orbitals, in second variation, and positive where parallel to the atom's spin.", "The dipolar part is summed over the spin density of the run without spin–orbit coupling. It leaves out each atom's field on itself, taking an atom to be all the points that lie nearest to it. With touching spheres as the atoms, it would be +0.002 meV per magnetic atom, in place of +0.009.", "In its projected form, r²SCAN sees the spin density only along the direction that is being tested, so a tilt of the spins away from that direction has no exchange field.", "The finest k-mesh has 216 points, with a smearing of 0.05 eV. The directions are compared by their free energies at that smearing. The PAW data and the cutoff, of 528 eV, are the defaults of the DFT code.", "The remaining notes are on the crystal's structure and ground state.", "Without a U, the gap in r²SCAN of a compound with moments on an open d shell can be several times too narrow."]}, "run_times": {"this_property": ["r²SCAN single point (18 atoms, 3×3×3 k-mesh, spin-polarised): 20 s on 4 vCPUs (Intel Xeon).", "NumPy and SciPy, dipolar sum over the spin density: 18 s on 4 vCPUs (Intel Xeon).", "r²SCAN single point with force-theorem magnetic anisotropy, continued from the converged state (18 atoms, 3×3×3 k-mesh, 6×6×6 k-mesh for the non-self-consistent bands, spin-polarised): 2.8 min on 4 vCPUs (Intel Xeon).", "Together these used 14 vCPU-minutes."]}}